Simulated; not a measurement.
{"formula": "InRhTeO6", "space_group": "P-31c", "property": "spin–orbit splittings at the band edges", "method": {"name": "r²SCAN with spin–orbit coupling", "program": "dft", "known_error": "In our tests on 11 semiconductors with no atom heavier than tellurium, r²SCAN's split-off energies were typically 5% under the measured ones (in Carrier and Wei, arXiv:cond-mat/0403409), while its gaps are usually too narrow, and its spin splittings have had only one test against measurement (Sakano et al., arXiv:1205.3005)."}, "notes": ["The bands, and so the gap, were made self-consistent with spin–orbit coupling, with no atom moved.", "The crystal has an inversion, which with time reversal keeps every level twofold, so no band's spins are split.", "Coordinates of k are in the reciprocal axes of the conventional cell.", "The remaining notes are on the crystal's structure and ground state.", "The gap of an oxide of Zn, Cd, In or tetravalent Sn in r²SCAN is often half the real one."], "values": {"r²SCAN_gap_without_the_coupling_eV": 1.12, "r²SCAN_gap_with_the_coupling_eV": 1.11, "valence_top_at": "near k = (0.52, −0.04, 0.31)", "conduction_bottom_at": "Γ", "valence_spin_splitting_meV": 0, "valence_spin_splitting_coefficient_α_eV_Å": 0, "conduction_spin_splitting_meV": 0, "conduction_spin_splitting_coefficient_α_eV_Å": 0}, "structure": {"cell": {"a": 5.159, "c": 9.139}, "sites": [["In", "2b", 0, 0, 0], ["Rh", "2c", "1/3", "2/3", 0.25], ["Te", "2d", "2/3", "1/3", 0.25], ["O", "12i", 0.0122, 0.3589, 0.6335]], "relaxed_in": "r²SCAN", "starting_structure": "a calculated one from the Alexandria database"}, "ground_state": {"method": "r²SCAN", "program": "dft", "energy_above_hull_meV_per_atom": 0, "magnetic_order": "none"}, "notes_on_the_results": {"notes": ["Without the coupling, neither edge is a threefold level that lies clear of the other bands, so no split-off energy is given."]}, "run_times": {"this_property": ["r²SCAN+SOC single point with band energies (18 atoms, 48 k-points, with a search for the band edges over many further k-points): 14 s on 16 vCPUs (AMD EPYC)."]}}